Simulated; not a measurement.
{"formula": "AgInO2", "space_group": "R-3m", "property": "point defect", "of": {"defect": "Sn on In's site"}, "method": {"name": "r²SCAN supercell at one k-point, searched from several starting structures in PBEsol, corrected for its size, and set against HSE06's band edges", "program": "VASP 6.6.1, with our DFT code for the band edges and the permittivity, and pydefect 0.10.1 for the correction", "known_error": "Twenty donors' levels were 0.15 eV from measured ones on average, but the seven deeper than 0.1 eV were 0.4 off and the worst 1.4; formation energies were 0.5 eV off for Schottky and Frenkel pairs, nearly all in halides, and a like calculation of neutral oxygen vacancies was 0.8 eV off."}, "notes": ["Charges from +1 to −1 were calculated, in a supercell of 64 atoms whose images lie 9.9 Å apart. There, at one k-point, VASP relaxed seven defect structures with PBEsol, and then, with r²SCAN, the best at each charge that the defect held. A relaxation stops, often at its first step in the second functional, once it is predicted to gain under 4 meV more in the first or 8 meV in the second, and that gain is counted. One that runs out of steps may have up to 50 meV left. The size correction (after Kumagai and Oba) uses a static permittivity of 7.4 to 9.0 by axis.", "A DX centre isn't ruled out, since the search has missed that deep state of charge −1 in other such donors. Only the nearest neighbours are listed, so longer bonds may be left out.", "The remaining notes are on the crystal's structure and ground state.", "r²SCAN puts Cu's and Ag's filled d levels too high, so such a compound's gap is typically 0.8 to 1.5 eV too narrow, and can close."], "caution": "Some of these results are doubtful; see the notes after them.", "structure": {"cell": {"a": 3.284, "c": 18.951}, "sites": [["Ag", "3a", 0, 0, 0], ["In", "3b", 0, 0, 0.5], ["O", "6c", 0, 0, 0.11]], "relaxed_in": "r²SCAN", "starting_structure": "a measured one from the Crystallography Open Database"}, "values": {"host_band_gap_eV": 1.62, "stable_charges": [1, 0], "transition_levels": [{"charges": "+1/0", "above_valence_band_eV": 1.56, "below_conduction_band_eV": 0.06, "kind": "shallow donor"}], "formation_energy_with_fermi_level_at_valence_band_top_eV": {"+1": -0.86, "0": 0.69}, "formation_energy_with_fermi_level_in_mid_gap_eV": -0.05, "growth_for_these_energies": {"chemical_potentials_from_elements_at_0_K_eV": {"Sn": -4.23, "In": -3.59}, "in_equilibrium_with": ["elemental Ag", "solid In₂O₃ from the Materials Project", "solid SnO₂ from the Materials Project"]}}, "ground_state": {"method": "r²SCAN", "program": "our DFT code", "energy_above_hull_meV_per_atom": 0, "magnetic_order": "none"}, "notes_on_the_results": {"notes": ["Aligned by the mean electrostatic potential, HSE06's valence-band top lies 0.66 eV below r²SCAN's, and its conduction-band bottom 0.23 eV above r²SCAN's, whose gap is 0.73 eV with the supercell's settings. Unless it is said below, a deep level stays put while those edges move, so its depth changes by that edge's shift.", "The level (+1/0) is shallow: no deeper state of its electron was found by a search that began in PBEsol, and a hydrogen-like model with a calculated band mass of 0.32 free-electron masses binds it by roughly 0.062 eV.", "At a charge of +1, it has 6 O at 2.09 Å, where In had 6 O at 2.18 Å.", "By these energies the crystal can't form from O₂ at 1000 K and 1 bar (−1.10 eV for O), so the growth that needs the least of that gas is taken, whether or not it is the best.", "With the Fermi level less than 0.86 eV above the valence-band top its energy is below zero, so it would form until it had pushed the Fermi level back."]}, "run_times": {"this_property": ["Our DFT code, r²SCAN single point (4 atoms, 196 k-points): 3 s on 4 vCPUs (AMD EPYC).", "Our DFT code, HSE06 single point with band energies (4 atoms, 256 k-points, bands at 3 k-points): 82 s on 16 vCPUs (Intel Xeon).", "Our DFT code, r²SCAN single point with band energies (4 atoms, 432 k-points, bands at 4 k-points): 4 s on 4 vCPUs (Intel Xeon).", "Our DFT code, r²SCAN DFPT Γ-point phonons, permittivity and Born charges with their ground state (4 atoms, 256 k-points, 256-point k-mesh for the field's response in a reduced basis): 5.4 min on 4 vCPUs (Intel Xeon).", "pydefect, finite-size charge corrections, 6 runs: 2 to 3 s each on 4 vCPUs (AMD EPYC), summing to 13 s.", "Its runs, timed or not, include those on the perfect crystal, and any on an element, but not those behind its hull of competing phases."]}}